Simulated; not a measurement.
{"formula": "Mg14CoMnO16", "space_group": "P4/mmm", "property": "altermagnetism and spin splitting", "method": {"name": "r²SCAN+U (U = 2.3 eV on Co and 1.7 eV on Mn)", "program": "dft", "known_error": "Its classing of a given order agreed with a second analysis for all 137 antiferromagnets in our tests, so it is as sure as the calculated order and structure."}, "notes": ["In the calculated order, spins are opposed in all of the Co–Co pairs at 4.23 Å and in all of the Mn–Mn pairs at 4.23 Å. The real crystal's pattern can be another.", "The remaining notes are on the crystal's structure and ground state.", "In our tests on oxides, the gap in r²SCAN with a U missed measured ones by 0.5 eV on average, and was about as often too wide as too narrow.", "r²SCAN+U can choose the wrong magnetic order, or give one to a crystal that really has none."], "caution": "The crystal's structure or ground state is in some doubt; see the notes after the results.", "structure": {"cell": {"a": 8.454, "c": 4.227}, "sites": [["Mg", "2e", 0, 0.5, 0.5], ["Mg", "4k", 0.2488, 0.2488, 0.5], ["Mg", "4l", 0.2497, 0, 0], ["Mg", "4n", 0.2477, 0.5, 0], ["Co", "1b", 0, 0, 0.5], ["Mn", "1d", 0.5, 0.5, 0.5], ["O", "1a", 0, 0, 0], ["O", "1c", 0.5, 0.5, 0], ["O", "2f", 0, 0.5, 0], ["O", "4j", 0.2499, 0.2499, 0], ["O", "4m", 0.2519, 0, 0.5], ["O", "4o", 0.2428, 0.5, 0.5]], "relaxed_in": "r²SCAN+U (U = 2.3 eV on Co and 1.7 eV on Mn)", "starting_structure": "a calculated one from the Materials Project"}, "values": {"is_altermagnet": false, "largest_spin_moment_within_a_sphere_μB": 4.14}, "ground_state": {"method": "r²SCAN+U", "program": "dft", "energy_above_hull_meV_per_atom": 9, "magnetic_order": "antiferromagnetic"}, "notes_on_the_results": {"notes": ["It isn't an altermagnet, since a translation takes one spin's atoms to the other's, which makes the two spins' bands the same at every k-point. None of the orders that were searched is one.", "The remaining notes are on the crystal's structure and ground state.", "The lowest calculated mixture of competing phases rests on the fitted energy of Co, with which that metal's compounds are usually off by 0.1 eV for each of its atoms, and seldom by over 0.3. Alloys and other metal-rich compounds of Co are left out in r²SCAN+U, and one of them might lower the mixture."]}}